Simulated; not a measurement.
{"formula": "LaOsO5", "space_group": "C2/c", "property": "relaxed structure and formation energy", "method": {"name": "r²SCAN", "program": "dft", "known_error": "On oxides and halides in our tests, it missed measured formation enthalpies by 0.07 eV per atom and volumes by 1% on average. Its competing phases and elements may have used any of our builds. Put on one zero, their energies agreed within 0.13 meV per atom in nine of ten, but about one magnetic run in fifty ended in another state."}, "notes": ["A learned potential took the relaxation's first steps, and DFT finished it. No distortion of lower symmetry was looked for, except any that an order of spins or orbitals brings, so the crystal may be unstable against one.", "The values with spin–orbit coupling rest on a further run, with no atom moved and the spins started along c. All the others leave it out.", "The hull is built from a list of measured and predicted phases of these elements, in the same method. Most of those were relaxed by a learned potential and then loosely by DFT, which in a few left the potential's cell as it was.", "In our tests the cohesive energies of 22 transition metals missed by 0.4 eV per atom on average, and a compound carries its elements' errors in proportion.", "A label such as O1 counts that element's sites, in the structure's order.", "The formation energy is relative to double hcp La, hcp Os and O₂ molecules.", "Our list of phases has no other structure of this formula, so none was compared.", "With spin–orbit coupling a gap in r²SCAN is usually too narrow, so it needn't be nearer the real one than the gap without.", "The magnetic orders were compared without spin–orbit coupling, which is strong on Os, and can change which is lowest.", "r²SCAN can choose the wrong magnetic order, or give one to a crystal that really has none."], "caution": "Some of these results are doubtful; see the notes after them.", "values": {"formation_energy_eV_per_atom": -2.007, "energy_above_hull_meV_per_atom": 71, "cohesive_energy_eV_per_atom": 5.76, "band_gap_eV": 0.59, "gap_is_direct": false, "least_direct_gap_eV": 0.68, "density_g_per_cm3": 6.34, "volume_Å3_per_atom": 15.3, "magnetic_order": "antiferromagnetic", "kind_of_order_is_decided_in_this_method": true, "net_moment_μB_per_formula_unit": 0.0, "formation_energy_with_spin_orbit_eV_per_atom": -2.01, "band_gap_with_spin_orbit_eV": 0.48, "dimensions_of_bonding": 3, "is_polar": false, "nearest_neighbours_Å": {"Os–O": 1.77, "La–O": 2.38}, "neighbours": {"La": "7 O at 2.38 to 2.54 Å [distorted LaO₇ pentagonal bipyramid]", "Os": "6 O (2 at 1.77, 2 at 1.91 and 2 at 1.96 Å) [OsO₆ octahedron, uneven bonds, angles 85 to 95°]", "O1": "2 Os at 1.96 Å (153° apart) and 1 La at 2.54 Å", "O2": "1 Os at 1.91 Å and 2 La at 2.38 and 2.45 Å", "O3": "1 Os at 1.77 Å and 1 La at 2.49 Å"}, "shortest_distances_of_other_pairs_Å": {"La–Os": 3.55, "Os–Os": 3.81, "La–La": 3.86}, "lowest_mixture_of_other_formulas": [{"formula": "OsO4", "space_group": "C2/c", "share_of_atoms": 0.357, "formation_energy_eV_per_atom": -1.023, "structure_is_from": "the Materials Project"}, {"formula": "La3Os2O10", "space_group": "C2/m", "share_of_atoms": 0.357, "formation_energy_eV_per_atom": -2.541, "structure_is_from": "the Materials Project"}, {"formula": "La3OsO8", "space_group": "P-1", "share_of_atoms": 0.286, "formation_energy_eV_per_atom": -2.82, "structure_is_by_analogy": true}], "energy_above_that_mixture_meV_per_atom": 71}, "structure": {"cell": {"a": 9.315, "b": 6.62, "c": 7.612, "beta": 114.12}, "sites": [["La", "4e", 0, 0.4529, 0.25], ["Os", "4a", 0, 0, 0], ["O", "4e", 0, 0.0695, 0.25], ["O", "8f", 0.0104, 0.2851, 0.9683], ["O", "8f", 0.2085, 0.0134, 0.6065]], "relaxed_in": "r²SCAN", "before_relaxation": {"source": "a calculated one from the Alexandria database", "space_group": "C2/c", "cell": {"a": 9.383, "b": 6.665, "c": 7.68, "beta": 114.1}, "sites": [["La", "4e", 0, 0.4532, 0.25], ["Os", "4a", 0, 0, 0], ["O", "4e", 0, 0.0751, 0.25], ["O", "8f", 0.0103, 0.2873, 0.9668], ["O", "8f", 0.2097, 0.0136, 0.6071]]}}, "notes_on_the_results": {"notes": ["Through its 7 O, La shares edges with 2 La and 2 Os, and corners with 4 Os. Through its 6 O, Os shares edges with 2 La, and corners with 4 La and 2 Os (Os–O–Os 153°).", "The band gap is indirect, from the zone-boundary point k = (1, 0, −0.5) to a point near k = (0.21, 0.27, −0.43). The least direct gap lies at a point near k = (0.24, 0.1, −0.5). Here k is in the reciprocal axes of the conventional cell.", "Without a U, the gap in r²SCAN of a compound with moments on an open d shell can be several times too narrow."]}, "run_times": {"relaxation_and_ground_state": ["The learned potential PET-MAD, first guess at the structure, which DFT may not use (14 atoms): 19 s on 4 vCPUs (AMD EPYC).", "r²SCAN single point, 6 runs (14 atoms): from 13 s (60 k-points, light settings) to 23 s (48 k-points, spin-polarised) on 4 vCPUs (Intel Xeon), summing to 1.7 min.", "r²SCAN single point, 13 runs (spin-polarised): from 6 s (28 atoms, 36 k-points, light settings) to 61 s (14 atoms, 192 k-points) on 16 vCPUs, summing to 4.7 min.", "r²SCAN relaxation, 4 runs (spin-polarised): from 21 s (28 atoms, 50 k-points, 8 steps) to 38 s (28 atoms, 48 k-points, 8 steps) on 16 vCPUs, summing to 2.1 min.", "r²SCAN single point with band energies, 4 runs (14 atoms, spin-polarised): from 8 s (60 k-points, bands at 19 k-points) to 1.7 min (192 k-points, bands at 143 k-points) on 16 vCPUs (Intel Xeon), summing to 3.2 min.", "r²SCAN+SOC single point with band energies, 2 runs (14 atoms, 60 k-points): 25 s (bands at 19 k-points) and 33 s (with a search for the band edges over many further k-points) on 16 vCPUs (Intel Xeon).", "Together these used 3.1 vCPU-hours."]}}